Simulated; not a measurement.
{"formula": "TlSnCl3", "space_group": "R-3", "property": "spin–orbit splittings at the band edges", "method": {"name": "r²SCAN with spin–orbit coupling", "program": "dft", "known_error": "In our tests on 11 semiconductors with no atom heavier than tellurium, r²SCAN's split-off energies were typically 5% under the measured ones (in Carrier and Wei, arXiv:cond-mat/0403409), while its gaps are usually too narrow, and its spin splittings have had only one test against measurement (Sakano et al., arXiv:1205.3005)."}, "notes": ["The bands, and so the gap, were made self-consistent with spin–orbit coupling, with no atom moved.", "The crystal has an inversion, which with time reversal keeps every level twofold, so no band's spins are split.", "The ground state's gap with the coupling is from another run, whose band edges were sought in another way.", "Coordinates of k are in the reciprocal axes of the conventional cell.", "The remaining notes are on the crystal's structure and ground state.", "Without spin–orbit coupling, the gap in r²SCAN+rVV10 of a halide of Tl or Pb is typically about 10% too narrow.", "With spin–orbit coupling a gap in r²SCAN+rVV10 is usually too narrow, so it needn't be nearer the real one than the gap without."], "caution": "The crystal's structure or ground state is in some doubt; see the notes after the results.", "structure": {"cell": {"a": 8.172, "c": 16.218}, "sites": [["Tl", "6c", 0, 0, 0.11], ["Sn", "6c", 0, 0, 0.3559], ["Cl", "18f", -0.0056, 0.2466, 0.2575]], "relaxed_in": "r²SCAN+rVV10", "starting_structure": "a calculated one, made by putting other elements into a structure from the Materials Project or the Crystallography Open Database and relaxing it with the learned potential PET-OMat"}, "values": {"r²SCAN_gap_without_the_coupling_eV": 3.72, "r²SCAN_gap_with_the_coupling_eV": 3.49, "valence_top_at": "Γ", "conduction_bottom_at": "zone-boundary point k = (0, 0, 1.5)", "valence_spin_splitting_meV": 0, "valence_spin_splitting_coefficient_α_eV_Å": 0, "conduction_spin_splitting_meV": 0, "conduction_spin_splitting_coefficient_α_eV_Å": 0}, "ground_state": {"method": "r²SCAN+rVV10", "program": "dft", "energy_above_hull_meV_per_atom": 34, "magnetic_order": "none"}, "notes_on_the_results": {"notes": ["Without the coupling, neither edge is a threefold level that lies clear of the other bands, so no split-off energy is given.", "The remaining notes are on the crystal's structure and ground state.", "The crystal's relaxation moved far from the starting structure.", "The crystal's strongest bonds, judged by their lengths, formed layers before its relaxation, and now form a three-dimensional network.", "Another structure of this formula, one built by analogy with a form of CsSnCl₃, in space group P2_1/c, lies 24 meV per atom below the crystal."]}, "run_times": {"this_property": ["r²SCAN single point, 2 runs (10 atoms): 8 s (50 k-points) and 13 s (162 k-points) on 4 vCPUs (AMD EPYC).", "r²SCAN single point with band energies, 3 runs (10 atoms, 50 k-points): from 8 s (bands at 21 k-points) to 12 s (bands at 47 k-points) on 4 vCPUs (AMD EPYC), summing to 29 s.", "r²SCAN+SOC single point with band energies (10 atoms, 50 k-points, with a search for the band edges over many further k-points): 10 s on 16 vCPUs (AMD EPYC).", "Together these used 6.0 vCPU-minutes."]}}